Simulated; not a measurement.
{"formula": "Pb0.633Ru0.367Te", "space_group": "Fm-3m", "property": "random alloy", "of": {"alloy": "Pb1-xRuxTe", "x": 0.367}, "method": {"name": "r²SCAN+rVV10 on a special quasirandom cell of 60 atoms, at 0 K and without the entropy of mixing", "program": "The DFT code, and icet 4.0 for the arrangement", "known_error": "We have no test on such alloys, and in our tests on eight alloys of two metals, the mixing energy missed the measured or fitted one by 17 meV per atom on average, and by 48 in Cu–Au."}, "notes": ["The distances are means over each shared site's 6 nearest atoms in the structure that is given, and leave out any bond that the cell has formed since.", "The formation energy is relative to fcc Pb, hcp Ru and trigonal Te."], "caution": "Some of these results are doubtful; see the notes after them.", "values": {"mixing_energy_meV_per_atom": 31.4, "interaction_parameter_eV_per_shared_site": 0.27, "formation_energy_eV_per_atom": -0.117, "density_g_per_cm3": 8.67, "volume_Å3_per_atom": 28.35, "volume_above_vegards_law_percent": 0.4, "mean_lengths_of_the_given_structures_bonds_Å": {"Pb–Te": 3.35, "Ru–Te": 2.84}}, "structure": {"cell": {"a": 6.1}, "sites": [[{"Pb": 0.633, "Ru": 0.367}, "4a", 0, 0, 0], ["Te", "4b", 0.5, 0.5, 0.5]], "relaxed_in": "r²SCAN+rVV10", "starting_structure": "one between the relaxed PbTe and RuTe, both begun in the structure of PbTe, which is a measured one from the Crystallography Open Database"}, "ground_state": {"method": "r²SCAN+rVV10", "program": "dft", "energy_above_hull_meV_per_atom": 306}, "notes_on_the_results": {"notes": ["Those differ slightly, which adds to the error of any difference between the runs, and can by itself fail a check.", "The cell didn't keep the structure that is given, since its atoms moved up to 1.8 Å from their sites, so its values are those of a distorted form.", "The cell has no gap in r²SCAN+rVV10, so HSE06 wasn't run.", "By a learned potential, RuTe would distort in this structure and gain 296 meV per atom. Its energy and volume leave that out, while the alloy's cell was free to distort, so the mixing energy may be too low, and the departure from Vegard's law may be the distortion's.", "Among measured and predicted phases the hull is of PbTe (Fm-3m), RuTe2 (Pnnm) and Ru, and lies 275 meV per atom below the end members in this structure, from which the mixing energy is taken.", "The mixing energy takes the end members on the cell's own k-points, and would be 31.2 meV per atom with them on their usual meshes. In our tests on small cells of metals, the k-points left errors of up to 4 meV per atom in the mixing energy.", "Neither end member was found to have moments, and the cell was calculated without spin. Another cell, which was started with parallel spins on Ru, gave a mixing energy of 31.7 meV per atom, at x = 0.367.", "The structure is the supercell's average, in PbTe's symmetry, and the atoms lie up to 1.75 Å from its sites. A learned potential took the relaxation's first steps, and DFT finished it."]}, "run_times": {"this_property": ["r²SCAN+rVV10 single point, 3 runs (2 atoms): from 5 s (5×5×5 k-mesh, spin-polarised) to 10 s (8×8×8 k-mesh) on 4 vCPUs (Intel Xeon), summing to 20 s.", "r²SCAN+rVV10 relaxation (2 atoms, 5×5×5 k-mesh, 5 steps): 11 s on 4 vCPUs (Intel Xeon).", "r²SCAN+rVV10 single point with band energies, 2 runs (2 atoms, 5×5×5 k-mesh): 6 s (bands at 13 k-points) and 7 s (bands at 47 k-points) on 4 vCPUs (Intel Xeon).", "r²SCAN+rVV10+SOC single point with band energies, 2 runs (2 atoms, 5×5×5 k-mesh): 5 s (with a search for the band edges over many further k-points) and 10 s (bands at 9 k-points) on 4 vCPUs (Intel Xeon).", "The learned potential PET-MAD, first guess at the structure, which DFT may not use (2 atoms): 10 s on 4 vCPUs (AMD EPYC).", "r²SCAN+rVV10 single point, 10 runs: from 4 s (2 atoms, 11×11×11 k-mesh, light settings) to 14 s (2 atoms, 1,920 k-points) on 4 vCPUs, summing to 72 s.", "r²SCAN+rVV10 single point, 2 runs (60 atoms, 4×4×4 k-mesh): 3.1 min and 8.3 min (spin-polarised) on 16 vCPUs (AMD EPYC).", "r²SCAN+rVV10 relaxation, 7 runs (2 atoms): from 6 s (1,024 k-points, spin-polarised, 2 steps) to 13 s (8×8×8 k-mesh, spin-polarised, 9 steps) on 4 vCPUs (AMD EPYC), summing to 73 s.", "r²SCAN+rVV10 relaxation, 2 runs (60 atoms, 3×3×3 k-mesh): 5.7 min (8 steps) and 7.3 min (spin-polarised, 5 steps) on 16 vCPUs (AMD EPYC).", "r²SCAN+rVV10 single point (2 atoms, 5×5×5 k-mesh, spin-polarised): 10 s on 4 vCPUs (AMD EPYC).", "r²SCAN+rVV10 single point with band energies (2 atoms, 10×10×10 k-mesh, bands at 177 k-points): 5 s on 4 vCPUs (Intel Xeon).", "The learned potential PET-OMat, relaxations of the shaken end members, with the choice of their supercell (60 atoms): 1.8 min on 4 vCPUs (AMD EPYC).", "icet and the learned potential PET-OMat, search for a special quasirandom structure, and its relaxation to start DFT from (60 atoms): 73 s on 4 vCPUs (AMD EPYC).", "r²SCAN+rVV10 relaxation, unconverged, 4 runs (60 atoms, 3×3×3 k-mesh, 6 steps): from 5.9 min to 15 min (spin-polarised) on 16 vCPUs (AMD EPYC), summing to 40 min.", "Together these used 18 vCPU-hours.", "Of these, the runs added for a random alloy's supercell (methods run: r²SCAN+rVV10, a learned potential) used 18 vCPU-hours.", "A calculation may also rest on runs that weren't added for it.", "Its runs, timed or not, include those on its pure end members."]}}